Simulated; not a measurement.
{"formula": "Ag2CdGeO4", "space_group": "I-4", "property": "surface energy and work function", "of": {"face": "(3 0 1)", "terminations": ["half a plane of O, with O at 0.51 Å and Cd at 0.75 Å beneath it as cut", "O, with Ag at 0.38 Å, half a plane of O at 0.73 Å and Ag at 0.85 Å beneath it as cut"]}, "method": {"name": "r²SCAN on a slab", "program": "dft", "known_error": "In our r²SCAN tests, work functions were 0.2 eV too low on average and up to 0.7 (37 faces of 16 crystals), and five elements' mean surface energies within 21% of measurement; compounds' are untested."}, "notes": ["The surface stress is rough: in our test on one face of a metal, it went from 0.8 to 1.9 N/m with the mesh and the thickness.", "The cut isn't flat, but goes round some atoms.", "The cut breaks 8.5 Ag–O (2.35 to 2.56 Å), 5.1 Cd–O (2.20 Å) and 1.7 Ag–Cd (3.16 Å) bonds per nm², besides 10.2 Ag–O (2.96 Å) contacts, for the two new faces together.", "The slab's two sides differ, so its energy and stress are their means, and any pair of numbers is in the order of the terminations.", "The slab is bare and stoichiometric. A learned potential (PET-OMat) chose its cut and starting positions, from which r²SCAN relaxed it, with its middle held. A reconstruction may have been missed, and no other thickness was tried.", "The remaining notes are on the crystal's structure and ground state.", "r²SCAN puts Cu's and Ag's filled d levels too high, so such a compound's gap is typically 0.8 to 1.5 eV too narrow, and can close."], "caution": "Some of these results are doubtful; see the notes after them.", "values": {"mean_surface_energy_J_per_m2": 0.66, "work_function_eV": null, "mean_tensile_surface_stress_averaged_over_directions_N_per_m": 0.6, "outer_atoms_move_out_from_slab_middle_A": [{"O": 0.03}, {"O": -0.25}]}, "structure": {"cell": {"a": 5.94, "c": 6.317}, "sites": [["Ag", "2a", 0, 0, 0], ["Ag", "2c", 0, 0.5, 0.25], ["Cd", "2b", 0, 0, 0.5], ["Ge", "2d", 0, 0.5, 0.75], ["O", "8g", 0.1602, 0.3208, 0.5863]], "relaxed_in": "r²SCAN", "starting_structure": "a calculated one from the Alexandria database", "slab": {"atoms": 48, "thickness_A": 11.3, "surface_cell": {"a": 5.94, "b": 10.36, "gamma": 73.3}}}, "ground_state": {"method": "r²SCAN", "program": "dft", "energy_above_hull_meV_per_atom": 72, "magnetic_order": "none"}, "notes_on_the_results": {"notes": ["The crystal has next to no gap, but the slab has one of 0.29 eV, and its Fermi level is taken at the middle of that. So its levels are unreliable, and aren't given as values.", "Relaxing moves O atoms by up to 1.4 Å, so the values are of a face that has rearranged, and may no longer end as it was cut.", "Another cut of this face gives 0.71 J/m², as the mean of its two sides."]}, "run_times": {"this_property": ["The learned potential PET-OMat, first guess at the structure, which DFT may not use (8 atoms): 10 s on 4 vCPUs (Intel Xeon).", "The learned potential PET-OMat, screening and relaxations of candidate slabs, 4 runs (at most 112 atoms): from 2.0 min (1 face) to 11 min (12 faces) on 16 vCPUs (AMD EPYC), summing to 20 min.", "r²SCAN relaxation in a fixed cell (48 atoms, 28 k-points, cell with vacuum, 6 steps): 8 s on one H100 GPU.", "r²SCAN single point (48 atoms, 60 k-points, cell with vacuum): 2.1 min on 16 vCPUs (AMD EPYC).", "r²SCAN single point (8 atoms, 2,100 k-points): 2.3 min on 4 vCPUs (Intel Xeon 6975P-C).", "r²SCAN single point with band energies, 2 runs (48 atoms, cell with vacuum): 1.8 min (63 k-points, bands at 16 k-points) and 2.8 min (60 k-points, bands at 22 k-points) on 16 vCPUs (AMD EPYC).", "r²SCAN relaxation in a fixed cell, 3 runs (48 atoms, cell with vacuum): from 94 s (30 k-points, 6 steps) to 2.4 min (28 k-points, 6 steps) on 16 vCPUs (AMD EPYC), summing to 5.8 min.", "r²SCAN single point, 5 runs: from 49 s (8 atoms, 1,980 k-points) to 2.4 min (48 atoms, 60 k-points, cell with vacuum) on 16 vCPUs (AMD EPYC), summing to 8.0 min.", "Together these used 11 vCPU-hours and 8 s of an H100.", "These runs were for 4 cuts of its faces together."]}}